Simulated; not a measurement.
{"formula": "Ca2FeTaO6", "space_group": "P2_1/c", "property": "magnetic ordering temperature, exchange couplings and magnons", "method": {"name": "r²SCAN+U (U = 2.5 eV on Fe) fit to collinear orders' energies, with a classical Monte Carlo", "program": "The DFT code and UppASD 6.0.2", "known_error": "On oxides and fluorides with a U it was mostly too low, and came within a quarter of the measured ordering temperature for 7 of 9 in our first test but only 1 of 11 in a second, where it gave 0.1 to 2 times the measured one, and it was far too high for a ferromagnetic iodide."}, "notes": ["These values belong to the calculated collinear order, which may well not be the real one, and another order would have others.", "The couplings are from the energies of collinear orders, with the relaxed crystal held. 17 runs were made, in cells of up to 40 atoms. The k-meshes have 18 to 36 points.", "The model leaves out anisotropy, which can hold a collinear order against a small gain.", "The Curie–Weiss temperature is much rougher than an ordering temperature, and can have the wrong sign where couplings compete.", "A coupling's neighbours are the number of such pairs that an atom of its first site has, on average.", "With the same couplings, quantum spins S would have mean-field and Curie–Weiss temperatures (S + 1)/S times as large as these classical ones.", "With a U the couplings and magnons may still be too strong. Classical spins order too low, which can hide that in the temperature.", "The values leave out spin–orbit coupling.", "The remaining notes are on the crystal's structure and ground state.", "In our tests on oxides, the gap in r²SCAN with a U missed measured ones by 0.5 eV on average, and was about as often too wide as too narrow.", "r²SCAN+U can choose the wrong magnetic order, or give one to a crystal that really has none."], "caution": "Some of these results are doubtful; see the notes after them.", "values": {"neel_temperature_K": null, "mean_field_temperature_K": null, "curie_weiss_temperature_K": -91, "model_keeps_the_order": false, "magnon_bandwidth_meV": null, "mean_spins_with_what_they_induce_μB": {"Fe": 5.0}, "chief_couplings": [{"pair": "Fe–Fe", "distance_Å": 5.43, "neighbours": 2, "spins": "opposed", "J_meV": -0.63}, {"pair": "Fe–Fe", "distance_Å": 5.49, "neighbours": 8, "spins": "half opposed", "J_meV": -0.83}, {"pair": "Fe–Fe", "distance_Å": 5.57, "neighbours": 2, "spins": "parallel", "J_meV": -0.91}, {"pair": "Fe–Fe", "distance_Å": 7.74, "neighbours": 2, "spins": "opposed", "J_meV": -2.26}, {"pair": "Fe–Fe", "distance_Å": 7.77, "neighbours": 2, "spins": "opposed", "J_meV": -4.61}]}, "structure": {"cell": {"a": 5.428, "b": 5.566, "c": 9.441, "beta": 124.91}, "sites": [["Ca", "4e", 0.2371, 0.0486, 0.7486], ["Fe", "2a", 0, 0, 0], ["Ta", "2d", 0.5, 0, 0.5], ["O", "4e", 0.1612, 0.2026, 0.4546], ["O", "4e", 0.2511, 0.7089, 0.4518], ["O", "4e", 0.3417, 0.0272, 0.2523]], "relaxed_in": "r²SCAN+U (U = 2.5 eV on Fe)", "starting_structure": "a guess, made by putting other elements into another crystal's structure, and relaxing or resizing it with learned potentials"}, "ground_state": {"method": "r²SCAN+U", "program": "dft", "energy_above_hull_meV_per_atom": 0, "magnetic_order": "antiferromagnetic"}, "notes_on_the_results": {"notes": ["They are fitted to E = −Σ J e·e over pairs of unit vectors, so a positive J favours parallel spins. There are 6 couplings, out to 7.8 Å, which take in those of longer bonds. The fit misses the energies by 0.04 meV per spin, where those energies span 19 meV per spin.", "All of one atom's couplings add up to: Fe +13.7 meV. In such a sum each counts as positive where it favours this order. In the model, parallel spins lie 19 meV per spin above this order, with the structure held.", "Cooled in UppASD, the model ends in a spiral or canted state, 0.31 meV per spin below this order. That gain is 4.3% of the cooled state's energy. In that state the Fe–Fe pairs at 5.49 Å that are opposed in this order have a mean cosine of 0.00, and the Fe–Fe pairs at 5.57 Å that are parallel in this order have a mean cosine of −1.00.", "In a classical Monte Carlo (UppASD) the cooled state orders at 32 K, against 55 K in mean field. Since that state isn't the collinear order that was calculated, neither of its temperatures is given as a value.", "The remaining notes are on the crystal's structure and ground state.", "Learned potentials relaxed some other structures of this formula and put them higher, and DFT didn't calculate them, so one may still be lower."]}, "run_times": {"this_property": ["r²SCAN+U single point, 16 runs (spin-polarised): from 10 s (20 atoms, 36 k-points) to 61 s (40 atoms, 24 k-points) on 16 vCPUs, summing to 5.8 min.", "r²SCAN+U single point (20 atoms, 36 k-points, spin-polarised): 23 s on 4 vCPUs (AMD EPYC).", "UppASD, classical Heisenberg Monte Carlo temperature scan with the model's ground state (4 spins and 32 couplings per cell, supercells of some thousands of spins): 25 s on 16 vCPUs (AMD EPYC).", "Together these used 1.7 vCPU-hours."]}}